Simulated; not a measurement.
{"series": "Ions by the loss of PF3 from Mo(PF3)ₙ, in the gas", "what_changes": "the number of PF3 ligands, n", "about": "These values are gathered from the members' own records, and the series may have further members that aren't given here. A pair of members is compared in the methods that have both. The methods disagree on it if two put it in opposite orders, each by more than any stated margin, and it's otherwise too close to tell if one is within that margin. Signs are counted likewise. A percentage is null where the mean size is within the margin. Agreement between methods doesn't show that they're right.", "quantities": [{"quantity": "the threshold at 0 K of dissociative attachment, with the electron on what is lost, in eV", "methods_and_checks": ["A threshold is the least energy that an electron has to bring for the parts at rest, with no barrier or resonance calculated, and a negative one means that the step gives out energy. Single points in PySCF, in a triple-zeta basis with diffuse functions (quadruple zeta for CCSD(T)), on ωB97X-D3(BJ) structures, with a shared spin–orbit shift and, unless the value is vertical, zero-point energy. A member may never have been made. Each ion has the lowest form that any start reached. Other isomers weren't searched for, and may lie lower. Thresholds of attachment aren't checked against measurements."], "members": [{"member": "e⁻ + Mo(PF3) → Mo + PF3⁻", "note": "The septet of Mo(PF3) lies too close to its quintet to be sure of its spin.", "ωB97M-V": 0.41, "PBE0-D3(BJ)": 0.38, "r²SCAN-D4": 0.35, "B2GP-PLYP-D3(BJ)": 0.61, "CCSD(T)": 0.52}, {"member": "e⁻ + Mo(PF3)2 → Mo(PF3) + PF3⁻", "note": "The singlet of Mo(PF3)2 lies too close to its triplet to be sure of its spin. The septet of Mo(PF3) lies too close to its quintet to be sure of its spin.", "ωB97M-V": 1.84, "PBE0-D3(BJ)": 1.78, "r²SCAN-D4": 1.81, "B2GP-PLYP-D3(BJ)": 2.17}, {"member": "e⁻ + Mo(PF3)3 → Mo(PF3)2 + PF3⁻", "note": "The singlet of Mo(PF3)2 lies too close to its triplet to be sure of its spin.", "ωB97M-V": 2.86, "PBE0-D3(BJ)": 2.93, "r²SCAN-D4": 2.93, "B2GP-PLYP-D3(BJ)": 3.28}, {"member": "e⁻ + Mo(PF3)4 → Mo(PF3)3 + PF3⁻", "ωB97M-V": 1.81, "PBE0-D3(BJ)": 1.79, "r²SCAN-D4": 1.73, "B2GP-PLYP-D3(BJ)": 1.97}, {"member": "e⁻ + Mo(PF3)5 → Mo(PF3)4 + PF3⁻", "ωB97M-V": 1.99, "PBE0-D3(BJ)": 1.95, "r²SCAN-D4": 1.88, "B2GP-PLYP-D3(BJ)": 2.17}], "agreement": {"margin": 0.05, "all methods": {"on_each_member's_sign": {"agree": 5, "disagree": 0}, "on_each_pair's_order": {"agree": 8, "disagree": 0, "too_close_to_tell": 2}}, "PBE0-D3(BJ) against ωB97M-V": {"on_each_member's_sign": {"agree": 5, "disagree": 0}, "on_each_pair's_order": {"agree": 9, "disagree": 0, "too_close_to_tell": 1}, "mean_difference": -0.016, "mean_absolute_difference_as_percent_of_the_mean_size": 2.5, "mean_absolute_difference_in_changes_between_members_as_percent_of_their_mean_size": 5.5}, "r²SCAN-D4 against ωB97M-V": {"on_each_member's_sign": {"agree": 5, "disagree": 0}, "on_each_pair's_order": {"agree": 9, "disagree": 0, "too_close_to_tell": 1}, "mean_difference": -0.042, "mean_absolute_difference_as_percent_of_the_mean_size": 3.9, "mean_absolute_difference_in_changes_between_members_as_percent_of_their_mean_size": 8.1}, "B2GP-PLYP-D3(BJ) against ωB97M-V": {"on_each_member's_sign": {"agree": 5, "disagree": 0}, "on_each_pair's_order": {"agree": 8, "disagree": 0, "too_close_to_tell": 2}, "mean_difference": 0.258, "mean_absolute_difference_as_percent_of_the_mean_size": 14.5, "mean_absolute_difference_in_changes_between_members_as_percent_of_their_mean_size": 13.2}}}, {"quantity": "the threshold at 0 K of dissociative ionisation, in eV", "methods_and_checks": ["A threshold is the least energy that an electron has to bring for the parts at rest, with no barrier or resonance calculated, and a negative one means that the step gives out energy. Single points in PySCF, in a triple-zeta basis with diffuse functions (quadruple zeta for CCSD(T)), on ωB97X-D3(BJ) structures, with a shared spin–orbit shift and, unless the value is vertical, zero-point energy. A member may never have been made. Each ion has the lowest form that any start reached. Other isomers weren't searched for, and may lie lower. The check that follows covers only the members that are marked as within it. On 16 measured thresholds of dissociative ionisation (of halomethanes, three hydrides and three carbonyls), ωB97M-V is off by a mean of 0.25 eV (2.1%), which passes the limit of 3% that was set beforehand, as do its trends."], "members": [{"member": "e⁻ + Mo(PF3) → Mo⁺ + PF3 + 2 e⁻", "note": "The septet of Mo(PF3) lies too close to its quintet to be sure of its spin.", "ωB97M-V": 6.96, "PBE0-D3(BJ)": 7.37, "r²SCAN-D4": 7.66, "B2GP-PLYP-D3(BJ)": 7.24, "CCSD(T)": 7.16}, {"member": "e⁻ + Mo(PF3)2 → Mo(PF3)⁺ + PF3 + 2 e⁻", "note": "The singlet of Mo(PF3)2 lies too close to its triplet to be sure of its spin.", "ωB97M-V": 7.52, "PBE0-D3(BJ)": 7.78, "r²SCAN-D4": 7.97, "B2GP-PLYP-D3(BJ)": 7.99}, {"member": "e⁻ + Mo(PF3)3 → Mo(PF3)2⁺ + PF3 + 2 e⁻", "note": "ωB97M-V lies 0.31 eV outside the other functionals' range for this value, so the main value is unsure. In smaller compounds of transition metals where it did so, CCSD(T) usually lay towards the others. The quartet of Mo(PF3)2⁺ lies too close to its sextet to be sure of its spin.", "ωB97M-V": 9.15, "PBE0-D3(BJ)": 9.46, "r²SCAN-D4": 9.66, "B2GP-PLYP-D3(BJ)": 9.88}, {"member": "e⁻ + Mo(PF3)4 → Mo(PF3)3⁺ + PF3 + 2 e⁻", "ωB97M-V": 9.39, "PBE0-D3(BJ)": 9.68, "r²SCAN-D4": 9.67, "B2GP-PLYP-D3(BJ)": 9.98}, {"member": "e⁻ + Mo(PF3)5 → Mo(PF3)4⁺ + PF3 + 2 e⁻", "ωB97M-V": 9.69, "PBE0-D3(BJ)": 9.94, "r²SCAN-D4": 9.92, "B2GP-PLYP-D3(BJ)": 10.28}], "agreement": {"margin": 0.05, "all methods": {"on_each_member's_sign": {"agree": 5, "disagree": 0}, "on_each_pair's_order": {"agree": 9, "disagree": 0, "too_close_to_tell": 1}}, "PBE0-D3(BJ) against ωB97M-V": {"on_each_member's_sign": {"agree": 5, "disagree": 0}, "on_each_pair's_order": {"agree": 10, "disagree": 0}, "mean_difference": 0.304, "mean_absolute_difference_as_percent_of_the_mean_size": 3.6, "mean_absolute_difference_in_changes_between_members_as_percent_of_their_mean_size": 5.0}, "r²SCAN-D4 against ωB97M-V": {"on_each_member's_sign": {"agree": 5, "disagree": 0}, "on_each_pair's_order": {"agree": 9, "disagree": 0, "too_close_to_tell": 1}, "mean_difference": 0.434, "mean_absolute_difference_as_percent_of_the_mean_size": 5.1, "mean_absolute_difference_in_changes_between_members_as_percent_of_their_mean_size": 16.0}, "B2GP-PLYP-D3(BJ) against ωB97M-V": {"on_each_member's_sign": {"agree": 5, "disagree": 0}, "on_each_pair's_order": {"agree": 10, "disagree": 0}, "mean_difference": 0.532, "mean_absolute_difference_as_percent_of_the_mean_size": 6.2, "mean_absolute_difference_in_changes_between_members_as_percent_of_their_mean_size": 13.9}}}, {"quantity": "the threshold at 0 K of dissociative attachment, with the electron on what remains, in eV", "methods_and_checks": ["A threshold is the least energy that an electron has to bring for the parts at rest, with no barrier or resonance calculated, and a negative one means that the step gives out energy. Single points in PySCF, in a triple-zeta basis with diffuse functions (quadruple zeta for CCSD(T)), on ωB97X-D3(BJ) structures, with a shared spin–orbit shift and, unless the value is vertical, zero-point energy. A member may never have been made. Each ion has the lowest form that any start reached. Other isomers weren't searched for, and may lie lower. Thresholds of attachment aren't checked against measurements."], "members": [{"member": "e⁻ + Mo(PF3) → Mo⁻ + PF3", "note": "The septet of Mo(PF3) lies too close to its quintet to be sure of its spin.", "ωB97M-V": -0.57, "PBE0-D3(BJ)": -0.17, "r²SCAN-D4": -0.14, "B2GP-PLYP-D3(BJ)": -0.3, "CCSD(T)": -0.63}, {"member": "e⁻ + Mo(PF3)2 → Mo(PF3)⁻ + PF3", "note": "The methods disagree on the spin of Mo(PF3)⁻: the sextet is lower in PBE0-D3(BJ) and r²SCAN-D4, by up to 0.21 eV. The relaxed Mo(PF3)⁻ is taken as the quartet in every method. The singlet of Mo(PF3)2 lies too close to its triplet to be sure of its spin. Its own record has more doubts.", "ωB97M-V": 0.46, "PBE0-D3(BJ)": 0.71, "r²SCAN-D4": 0.77, "B2GP-PLYP-D3(BJ)": 0.94}, {"member": "e⁻ + Mo(PF3)3 → Mo(PF3)2⁻ + PF3", "ωB97M-V": 0.85, "PBE0-D3(BJ)": 0.94, "r²SCAN-D4": 0.9, "B2GP-PLYP-D3(BJ)": 1.05}, {"member": "e⁻ + Mo(PF3)4 → Mo(PF3)3⁻ + PF3", "ωB97M-V": -0.24, "PBE0-D3(BJ)": -0.15, "r²SCAN-D4": -0.21, "B2GP-PLYP-D3(BJ)": -0.1}, {"member": "e⁻ + Mo(PF3)5 → Mo(PF3)4⁻ + PF3", "ωB97M-V": -0.62, "PBE0-D3(BJ)": -0.57, "r²SCAN-D4": -0.65, "B2GP-PLYP-D3(BJ)": -0.53}], "agreement": {"margin": 0.05, "all methods": {"on_each_member's_sign": {"agree": 5, "disagree": 0}, "on_each_pair's_order": {"agree": 8, "disagree": 1, "too_close_to_tell": 1}}, "PBE0-D3(BJ) against ωB97M-V": {"on_each_member's_sign": {"agree": 5, "disagree": 0}, "on_each_pair's_order": {"agree": 8, "disagree": 0, "too_close_to_tell": 2}, "mean_difference": 0.176, "mean_absolute_difference_as_percent_of_the_mean_size": 32.1, "mean_absolute_difference_in_changes_between_members_as_percent_of_their_mean_size": 21.7}, "r²SCAN-D4 against ωB97M-V": {"on_each_member's_sign": {"agree": 5, "disagree": 0}, "on_each_pair's_order": {"agree": 8, "disagree": 1, "too_close_to_tell": 1}, "mean_difference": 0.158, "mean_absolute_difference_as_percent_of_the_mean_size": 31.0, "mean_absolute_difference_in_changes_between_members_as_percent_of_their_mean_size": 30.2}, "B2GP-PLYP-D3(BJ) against ωB97M-V": {"on_each_member's_sign": {"agree": 5, "disagree": 0}, "on_each_pair's_order": {"agree": 9, "disagree": 0, "too_close_to_tell": 1}, "mean_difference": 0.236, "mean_absolute_difference_as_percent_of_the_mean_size": 43.1, "mean_absolute_difference_in_changes_between_members_as_percent_of_their_mean_size": 22.9}}}]}